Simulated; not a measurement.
{"formula": "CaFe2Ti2(PO4)6", "space_group": "R3", "property": "effective masses", "method": {"name": "r²SCAN+U without spin–orbit coupling or phonons, as the bare bands' conductivity masses, averaged over each edge's carriers at 300 K", "program": "The DFT code and BoltzTraP2 26.3.1"}, "notes": ["A carrier's mass is the harmonic mean over directions.", "The distance to the next band is the least at one k-point, among the states within 0.1 eV of the edge.", "A density-of-states mass is that of one band with both spins which would hold as many carriers.", "The moments are held in their order, which a real crystal may have lost at 300 K. Another order, even of nearly the same energy, can halve or double a heavy mass.", "These masses can depend strongly on the U, and with the same U two codes differed by a quarter in one of our tests. Real carriers in such a crystal may hop as small polarons, which are left out.", "Coordinates of k are in the reciprocal axes of the conventional cell.", "The remaining notes are on the crystal's structure and ground state.", "In our tests on oxides, the gap in r²SCAN with a U missed measured ones by 0.5 eV on average, and was about as often too wide as too narrow.", "r²SCAN+U can choose the wrong magnetic order, or give one to a crystal that really has none."], "caution": "Some of these results are doubtful; see the notes after them.", "values": {"electron_mass_mₑ": 7.2, "electron_masses_by_direction_mₑ": {"in the ab plane": 8.8, "along c": 5.3}, "electron_density_of_states_mass_mₑ": 9.6, "effective_density_of_conduction_states_at_300_K_per_cm3": 7.5e+20, "conduction_bottom_at": "zone-boundary point k = (0, 0, 1.5)", "distance_to_the_next_conduction_band_of_its_spin_eV": 0.0, "distance_to_the_conduction_bottom_of_the_other_spin_eV": 1.75, "hole_mass_mₑ": 8.7, "hole_masses_by_direction_mₑ": {"in the ab plane": 8.3, "along c": 9.6}, "hole_density_of_states_mass_mₑ": 9.1, "effective_density_of_valence_states_at_300_K_per_cm3": 6.8e+20, "valence_top_at": "near k = (0.46, −0.1, 0.64)", "distance_to_the_next_valence_band_of_its_spin_eV": 0.0, "distance_to_the_valence_top_of_the_other_spin_eV": 0.12}, "structure": {"cell": {"a": 8.273, "c": 22.185}, "sites": [["Ca", "3a", 0, 0, -0.0003], ["Fe", "3a", 0, 0, 0.1473], ["Fe", "3a", 0, 0, 0.6473], ["Ti", "3a", 0, 0, 0.3537], ["Ti", "3a", 0, 0, 0.853], ["P", "9b", 0.0037, 0.2852, 0.747], ["P", "9b", 0.0427, 0.6637, 0.918], ["O", "9b", 0.0192, 0.8102, 0.1919], ["O", "9b", -0.0271, 0.805, 0.9133], ["O", "9b", 0.0846, 0.219, 0.6955], ["O", "9b", 0.0825, 0.2246, 0.4004], ["O", "9b", 0.144, 0.4756, 0.4733], ["O", "9b", 0.1872, 0.7385, 0.969], ["O", "9b", 0.2022, 0.7494, 0.2633], ["O", "9b", 0.1447, 0.4937, 0.7503]], "relaxed_in": "r²SCAN+U (U = 2.5 eV on Fe and 1.4 eV on Ti)", "starting_structure": "a calculated one from the Materials Project"}, "ground_state": {"method": "r²SCAN+U", "program": "dft", "energy_above_hull_meV_per_atom": 53, "magnetic_order": "ferromagnetic", "kind_of_order_is_decided_in_this_method": false}, "notes_on_the_results": {"notes": ["The conduction band comes within 0.02 eV of its bottom at a point near k = (0.46, −0.1, 0.64) too.", "Two bands of one spin meet at the conduction bottom, to within 5 meV.", "HSE06 puts the conduction bottom at zone-boundary point k = (0.5, 0, 0.5), so the electrons' masses may differ from these.", "HSE06 puts the valence top at zone-boundary point k = (0.5, 0, 0.5), so the holes' masses may differ from these.", "The gap of these bands, 0.49 eV, is well under HSE06's, 1.07, but HSE06 can overstate the gaps of such compounds, so either may be the nearer.", "The real crystal may be a metal, without these band edges.", "The remaining notes are on the crystal's structure and ground state.", "The crystal's relaxation moved far from the starting structure.", "The magnetic order is undecided, since the lowest states are too close to rank with confidence."], "on_the_method": {"known_error": "We have no test on magnets or on bands as narrow as its electrons' and holes', whose masses depend strongly on the functional and the U, and whose real carriers often hop as small polarons."}}, "run_times": {"this_property": ["r²SCAN+U single point with band energies, 6 runs (35 atoms, 128 k-points, spin-polarised): from 30 s (bands at 2 k-points) to 4.5 min (bands at 320 k-points) on 16 vCPUs (AMD EPYC), summing to 14 min.", "BoltzTraP2, band interpolation and Boltzmann transport (35 atoms, 18 bands, 269 irreducible k-points): 8 s on 4 vCPUs (AMD EPYC).", "Together these used 3.8 vCPU-hours."]}}